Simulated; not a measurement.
{"material": "FeGe on CdZnTe₂(001)", "family": "semiconductors under one contact", "design": {"semiconductor": "CdZnTe2", "face": "(001)", "contact": "FeGe"}, "method": "Our DFT code. The contact is strained by up to 7% to fit the semiconductor's face, in up to eight orientations. For each, the learned potential PET-MAD searches where the two crystals end and how their outer atoms lie. Cells are ranked by its interface energy plus its energy for straining 1 nm of the contact. The lowest four, of those within 0.4 J/m² of the lowest, are relaxed in r²SCAN with PAW at 480 eV. Each alternates semiconductor and contact, with no vacuum and two interfaces, which are searched separately. Unless the face is polar, its barrier is the mean of the two. The electrostatic potential in the semiconductor's middle places the bulk's HSE06 band edges against r²SCAN's Fermi level, and the result is the mean over the cells. A cell's k-mesh is shifted to leave out the zone's centre and its other high-symmetry points, so that r²SCAN's narrow gap holds the Fermi level back less. VASP supplied the edges' small steps from the k-mesh to the true extrema, and the valence edge's rise by spin–orbit coupling.", "check_against_measurements": {"summary": "The calculated electron barriers were compared with 84 published values, for cleanly laid metals and a few silicides on 16 semiconductors, and their difference between two semiconductors under one contact was 0.42 eV off (root mean square), or 0.38 eV without two partly finished cases. Diamond, SiC, GaN and ZnO were then set aside, as their barriers had been 0.6 to 1.2 eV off in separate checks of changing the contact, and on the other eleven it was 0.30 eV off, against 0.58 eV for predicting none, with barriers that were 0.16 eV too low on average, and nearly 0.4 eV on ZnS, ZnTe and CdTe. The difference between two contacts on one III–V crystal was worse than predicting none, and so was that between two nitrides or other such compounds on Si or Ge. On Ge, counting a later comparison, six of the seven contacts that were calculated under 0.35 eV measure 0.49 to 0.60. The ordered alloys, InAs, GaSb, AlSb, AlP, BP, BAs, BeTe, CdSe, the polar faces of CdS, compound contacts on any of these but Si and Ge, hole barriers, interface energies and the effect of changing the face are unchecked.", "properties": {"electron barrier": {"bar": "missed, with an error in a change of 0.42 eV, against a bar of 0.40 and 1.50 for predicting no change, once two partly finished cases are counted", "least_change_taken_as_resolved": "0.45 eV"}}, "failed": {"a barrier's change between two contacts on one III–V crystal": "an error in a change of 0.22 eV, against a bar of 0.40 and 0.17 for predicting no change", "a barrier's change between two nitrides or other such compounds on Si or Ge": "an error in a change of 0.36 eV, against a bar of 0.40 and 0.26 for predicting no change"}}, "no_result": "1 of its 1 cells gave no result, as their electrons didn't reach self-consistency, their distances or energies were impossible, or their runs were lost.", "run_times": ["structure search with the learned potential PET-MAD (82 atoms): 547 s on 16 vCPUs (AMD EPYC).", "r²SCAN relaxation in our DFT code (82 atoms): 4,577 s on 16 vCPUs (Intel Xeon).", "a step, with no result: 9,062 s on 16 vCPUs (AMD EPYC)."]}